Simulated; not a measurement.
{"material": "amorphous BaMgO₂ on GaN", "family": "amorphous insulators on GaN and silicon carbide", "design": {"channel": "GaN", "host": "Mg", "guest": "Ba", "share": 0.5, "nitrogen": 0}, "what": "one periodic stack of amorphous BaMgO₂ and GaN(0001), with two interfaces", "formula": "Ba28Ga120Mg28H18N120O65", "method": "Quenched from the melt with the learned potential PET-MAD, and partly relaxed in r²SCAN with the channel's inner planes held. The barriers use this stack's line-up, HSE06 edges for the channel, and dielectric-dependent PBE0 edges for the vibrating glass. The channel is two mirrored halves, whose backs are capped with hydrogen and face each other across a gap.", "check_against_measurements": {"summary": "Barriers for holes were compared with 18 photoemission values from three groups, mostly of simple oxides on GaN. A change of insulator within one group's values was 0.63 eV off, against 1.03 eV for predicting no change, but among the metal oxides alone it was hardly better than predicting no change. Barriers for electrons failed the same check (1.6 eV off, no better than no change), and oxynitrides, the interface's own dipole and the other properties are unchecked.", "properties": {"barrier for holes": {"bar": "missed, with an error in a change of 0.63 eV, where 0.5 was allowed and predicting no change gives 1.03", "least_change_taken_as_resolved": "0.65 eV"}}, "failed": {"barrier for electrons": "an error in a change of 1.63 eV, against a bar of 0.50 and 1.60 for predicting no change"}}, "known_limit": "Against 12 measured cases on GaN and SiC, ten of this method's conduction edges were within about 0.8 eV, as often high as low. MgO's was about 3 eV too low, and that of an oxide of Al and Ti 1.5 eV too high. So a change in the barrier for electrons between insulators was no better than predicting none.", "caveats": ["By our own rule, a cell is partly crystallised if its cations' strongest Bragg peak is over half a perfect crystal's. Glassy ones have 0.15 to 0.4 of it, and some lie between.", "The hybrid's gaps of these glasses can miss those of real films by about 2 eV either way. Silica's is 9.9 eV against a measured 8.9 (Afanas'ev and Stesmans, 2000), and MgO's barriers on GaN are 2.3 eV for holes and 0.1 for electrons, against a measured 1.2 and 2.8 (Supardan and colleagues, 2019)."], "against_photoemission": "This very pair wasn't compared. In the check's MgO on GaN, the insulator's conduction edge over the channel's valence edge is 2.91 eV below one group's measured value, and the barrier for holes is 1.12 eV above one group's measured value. This design may miss by another amount.", "quench_ps": 13.8, "partly_crystallised": false, "strongest_bragg_peak_of_the_cations": 0.145, "barriers_ev": {"electrons": 1.05, "holes": 0.487}, "r2scan_gap_at_one_k_point_ev": 1.728, "largest_force_left_ev_angstrom": 0.056, "structure_from_learned_potential": {"lattice_angstrom": [[9.567, 5.524, 0.0], [-9.567, 5.524, 0.0], [0.0, 0.0, 52.847]], "sites_fractional": [["Ga", 0.9847, 0.4807, 0.5282], ["Ga", 0.1634, 0.8292, 0.5313], ["Ga", 0.9993, 0.0049, 0.5313], ["Ga", 0.1699, 0.3365, 0.5345], ["Ga", 0.3272, 0.6668, 0.5338], ["Ga", 0.3341, 0.1593, 0.5315], ["Ga", 0.5036, 0.4993, 0.5326], ["Ga", 0.6611, 0.8279, 0.5335], ["Ga", 0.5079, 0.0022, 0.5321], ["Ga", 0.6734, 0.3353, 0.5222], ["Ga", 0.8351, 0.6688, 0.5311], ["Ga", 0.8367, 0.1913, 0.5277], ["N", 0.1558, 0.6569, 0.5196], ["N", 0.3353, 0.9941, 0.5193], ["N", 0.1707, 0.1703, 0.5201], ["N", 0.3359, 0.5011, 0.5211], ["N", 0.4971, 0.8303, 0.52], ["N", 0.5007, 0.3307, 0.5189], ["N", 0.6678, 0.667, 0.5191], ["N", 0.829, 0.0084, 0.5214], ["N", 0.6638, 0.1653, 0.5155], ["N", 0.8346, 0.5065, 0.5165], ["N", 0.9989, 0.8375, 0.5189], ["N", 0.0141, 0.3343, 0.5164], ["Ga", 0.1666, 0.6662, 0.4824], ["Ga", 0.3339, 0.9991, 0.4823], ["Ga", 0.1669, 0.1679, 0.4827], ["Ga", 0.3329, 0.5001, 0.4833], ["Ga", 0.4995, 0.8323, 0.4828], ["Ga", 0.4973, 0.3332, 0.4813], ["Ga", 0.6665, 0.6668, 0.4823], ["Ga", 0.8322, 0.9998, 0.4828], ["Ga", 0.6654, 0.1638, 0.4795], ["Ga", 0.8356, 0.5035, 0.4799], ["Ga", 0.0003, 0.8342, 0.4821], ["Ga", 0.0032, 0.3336, 0.4804], ["N", 0.0, 0.5, 0.4697], ["N", 0.1667, 0.8333, 0.4697], ["N", 0.0, 0.0, 0.4697], ["N", 0.1667, 0.3333, 0.4697], ["N", 0.3333, 0.6667, 0.4697], ["N", 0.3333, 0.1667, 0.4697], ["N", 0.5, 0.5, 0.4697], ["N", 0.6667, 0.8333, 0.4697], ["N", 0.5, 0.0, 0.4697], ["N", 0.6667, 0.3333, 0.4697], ["N", 0.8333, 0.6667, 0.4697], ["N", 0.8333, 0.1667, 0.4697], ["Ga", 0.0, 0.5, 0.4326], ["Ga", 0.1667, 0.8333, 0.4326], ["Ga", 0.0, 0.0, 0.4326], ["Ga", 0.1667, 0.3333, 0.4326], ["Ga", 0.3333, 0.6667, 0.4326], ["Ga", 0.3333, 0.1667, 0.4326], ["Ga", 0.5, 0.5, 0.4326], ["Ga", 0.6667, 0.8333, 0.4326], ["Ga", 0.5, 0.0, 0.4326], ["Ga", 0.6667, 0.3333, 0.4326], ["Ga", 0.8333, 0.6667, 0.4326], ["Ga", 0.8333, 0.1667, 0.4326], ["N", 0.1667, 0.6667, 0.4205], ["N", 0.3333, 1.0, 0.4205], ["N", 0.1667, 0.1667, 0.4205], ["N", 0.3333, 0.5, 0.4205], ["N", 0.5, 0.8333, 0.4205], ["N", 0.5, 0.3333, 0.4205], ["N", 0.6667, 0.6667, 0.4205], ["N", 0.8333, 1.0, 0.4205], ["N", 0.6667, 0.1667, 0.4205], ["N", 0.8333, 0.5, 0.4205], ["N", 0.0, 0.8333, 0.4205], ["N", 1.0, 0.3333, 0.4205], ["Ga", 0.1667, 0.6667, 0.3835], ["Ga", 0.3333, 1.0, 0.3835], ["Ga", 0.1667, 0.1667, 0.3835], ["Ga", 0.3333, 0.5, 0.3835], ["Ga", 0.5, 0.8333, 0.3835], ["Ga", 0.5, 0.3333, 0.3835], ["Ga", 0.6667, 0.6667, 0.3835], ["Ga", 0.8333, 1.0, 0.3835], ["Ga", 0.6667, 0.1667, 0.3835], ["Ga", 0.8333, 0.5, 0.3835], ["Ga", 0.0, 0.8333, 0.3835], ["Ga", 1.0, 0.3333, 0.3835], ["N", 0.0, 0.5, 0.3714], ["N", 0.1667, 0.8333, 0.3714], ["N", 0.0, 0.0, 0.3714], ["N", 0.1667, 0.3333, 0.3714], ["N", 0.3333, 0.6667, 0.3714], ["N", 0.3333, 0.1667, 0.3714], ["N", 0.5, 0.5, 0.3714], ["N", 0.6667, 0.8333, 0.3714], ["N", 0.5, 0.0, 0.3714], ["N", 0.6667, 0.3333, 0.3714], ["N", 0.8333, 0.6667, 0.3714], ["N", 0.8333, 0.1667, 0.3714], ["Ga", 0.0, 0.5, 0.3343], ["Ga", 0.1667, 0.8333, 0.3343], ["Ga", 0.0, 0.0, 0.3343], ["Ga", 0.1667, 0.3333, 0.3343], ["Ga", 0.3333, 0.6667, 0.3343], ["Ga", 0.3333, 0.1667, 0.3343], ["Ga", 0.5, 0.5, 0.3343], ["Ga", 0.6667, 0.8333, 0.3343], ["Ga", 0.5, 0.0, 0.3343], ["Ga", 0.6667, 0.3333, 0.3343], ["Ga", 0.8333, 0.6667, 0.3343], ["Ga", 0.8333, 0.1667, 0.3343], ["N", 0.1667, 0.6667, 0.3222], ["N", 0.3333, 1.0, 0.3222], ["N", 0.1667, 0.1667, 0.3222], ["N", 0.3333, 0.5, 0.3222], ["N", 0.5, 0.8333, 0.3222], ["N", 0.5, 0.3333, 0.3222], ["N", 0.6667, 0.6667, 0.3222], ["N", 0.8333, 1.0, 0.3222], ["N", 0.6667, 0.1667, 0.3222], ["N", 0.8333, 0.5, 0.3222], ["N", 0.0, 0.8333, 0.3222], ["N", 1.0, 0.3333, 0.3222], ["H", 0.3333, 1.0, 0.3029], ["H", 0.1667, 0.1667, 0.3029], ["H", 0.3333, 0.5, 0.3029], ["H", 0.5, 0.8333, 0.3029], ["H", 0.6667, 0.6667, 0.3029], ["H", 0.6667, 0.1667, 0.3029], ["H", 0.8333, 0.5, 0.3029], ["H", 0.0, 0.8333, 0.3029], ["H", 1.0, 0.3333, 0.3029], ["Ga", 0.0017, 0.5044, 0.9982], ["Ga", 0.1673, 0.837, 0.9989], ["Ga", 0.9942, 0.999, 0.9972], ["Ga", 0.166, 0.3283, 0.999], ["Ga", 0.3296, 0.6579, 0.9981], ["Ga", 0.3327, 0.1675, 0.9993], ["Ga", 0.5004, 0.4989, 0.9986], ["Ga", 0.665, 0.8321, 0.007], ["Ga", 0.4955, 0.9951, 0.9979], ["Ga", 0.6679, 0.3365, 0.9971], ["Ga", 0.8339, 0.6666, 0.0064], ["Ga", 0.8325, 0.1703, 0.0071], ["N", 0.1687, 0.6688, 0.0113], ["N", 0.3346, 0.0003, 0.012], ["N", 0.1608, 0.1603, 0.0118], ["N", 0.3326, 0.4958, 0.0119], ["N", 0.4959, 0.8283, 0.0115], ["N", 0.5028, 0.3345, 0.0116], ["N", 0.6677, 0.6674, 0.0135], ["N", 0.8305, 0.0012, 0.0134], ["N", 0.6616, 0.1644, 0.0112], ["N", 0.8352, 0.5004, 0.0123], ["N", 0.9987, 0.8361, 0.0119], ["N", 0.0001, 0.337, 0.0121], ["Ga", 0.1672, 0.6674, 0.0483], ["Ga", 0.3333, 0.0005, 0.0486], ["Ga", 0.1667, 0.1662, 0.0485], ["Ga", 0.3335, 0.4996, 0.0486], ["Ga", 0.4965, 0.8326, 0.0494], ["Ga", 0.5001, 0.3332, 0.0483], ["Ga", 0.6651, 0.6644, 0.0509], ["Ga", 0.8353, 0.0004, 0.0508], ["Ga", 0.6631, 0.1663, 0.0492], ["Ga", 0.8336, 0.4977, 0.0495], ["Ga", 0.0023, 0.8359, 0.0494], ["Ga", 0.0031, 0.3365, 0.0496], ["N", 0.0, 0.5, 0.0613], ["N", 0.1667, 0.8333, 0.0613], ["N", 0.0, 0.0, 0.0613], ["N", 0.1667, 0.3333, 0.0613], ["N", 0.3333, 0.6667, 0.0613], ["N", 0.3333, 0.1667, 0.0613], ["N", 0.5, 0.5, 0.0613], ["N", 0.6667, 0.8333, 0.0613], ["N", 0.5, 0.0, 0.0613], ["N", 0.6667, 0.3333, 0.0613], ["N", 0.8333, 0.6667, 0.0613], ["N", 0.8333, 0.1667, 0.0613], ["Ga", 0.0, 0.5, 0.0983], ["Ga", 0.1667, 0.8333, 0.0983], ["Ga", 0.0, 0.0, 0.0983], ["Ga", 0.1667, 0.3333, 0.0983], ["Ga", 0.3333, 0.6667, 0.0983], ["Ga", 0.3333, 0.1667, 0.0983], ["Ga", 0.5, 0.5, 0.0983], ["Ga", 0.6667, 0.8333, 0.0983], ["Ga", 0.5, 0.0, 0.0983], ["Ga", 0.6667, 0.3333, 0.0983], ["Ga", 0.8333, 0.6667, 0.0983], ["Ga", 0.8333, 0.1667, 0.0983], ["N", 0.1667, 0.6667, 0.1104], ["N", 0.3333, 1.0, 0.1104], ["N", 0.1667, 0.1667, 0.1104], ["N", 0.3333, 0.5, 0.1104], ["N", 0.5, 0.8333, 0.1104], ["N", 0.5, 0.3333, 0.1104], ["N", 0.6667, 0.6667, 0.1104], ["N", 0.8333, 1.0, 0.1104], ["N", 0.6667, 0.1667, 0.1104], ["N", 0.8333, 0.5, 0.1104], ["N", 0.0, 0.8333, 0.1104], ["N", 1.0, 0.3333, 0.1104], ["Ga", 0.1667, 0.6667, 0.1474], ["Ga", 0.3333, 1.0, 0.1474], ["Ga", 0.1667, 0.1667, 0.1474], ["Ga", 0.3333, 0.5, 0.1474], ["Ga", 0.5, 0.8333, 0.1474], ["Ga", 0.5, 0.3333, 0.1474], ["Ga", 0.6667, 0.6667, 0.1474], ["Ga", 0.8333, 1.0, 0.1474], ["Ga", 0.6667, 0.1667, 0.1474], ["Ga", 0.8333, 0.5, 0.1474], ["Ga", 0.0, 0.8333, 0.1474], ["Ga", 1.0, 0.3333, 0.1474], ["N", 0.0, 0.5, 0.1595], ["N", 0.1667, 0.8333, 0.1595], ["N", 0.0, 0.0, 0.1595], ["N", 0.1667, 0.3333, 0.1595], ["N", 0.3333, 0.6667, 0.1595], ["N", 0.3333, 0.1667, 0.1595], ["N", 0.5, 0.5, 0.1595], ["N", 0.6667, 0.8333, 0.1595], ["N", 0.5, 0.0, 0.1595], ["N", 0.6667, 0.3333, 0.1595], ["N", 0.8333, 0.6667, 0.1595], ["N", 0.8333, 0.1667, 0.1595], ["Ga", 0.0, 0.5, 0.1966], ["Ga", 0.1667, 0.8333, 0.1966], ["Ga", 0.0, 0.0, 0.1966], ["Ga", 0.1667, 0.3333, 0.1966], ["Ga", 0.3333, 0.6667, 0.1966], ["Ga", 0.3333, 0.1667, 0.1966], ["Ga", 0.5, 0.5, 0.1966], ["Ga", 0.6667, 0.8333, 0.1966], ["Ga", 0.5, 0.0, 0.1966], ["Ga", 0.6667, 0.3333, 0.1966], ["Ga", 0.8333, 0.6667, 0.1966], ["Ga", 0.8333, 0.1667, 0.1966], ["N", 0.1667, 0.6667, 0.2087], ["N", 0.3333, 1.0, 0.2087], ["N", 0.1667, 0.1667, 0.2087], ["N", 0.3333, 0.5, 0.2087], ["N", 0.5, 0.8333, 0.2087], ["N", 0.5, 0.3333, 0.2087], ["N", 0.6667, 0.6667, 0.2087], ["N", 0.8333, 1.0, 0.2087], ["N", 0.6667, 0.1667, 0.2087], ["N", 0.8333, 0.5, 0.2087], ["N", 0.0, 0.8333, 0.2087], ["N", 1.0, 0.3333, 0.2087], ["H", 0.3333, 1.0, 0.228], ["H", 0.1667, 0.1667, 0.228], ["H", 0.3333, 0.5, 0.228], ["H", 0.5, 0.8333, 0.228], ["H", 0.6667, 0.6667, 0.228], ["H", 0.6667, 0.1667, 0.228], ["H", 0.8333, 0.5, 0.228], ["H", 0.0, 0.8333, 0.228], ["H", 1.0, 0.3333, 0.228], ["O", 0.6646, 0.8084, 0.5681], ["Mg", 0.7039, 0.2552, 0.8049], ["O", 0.0006, 0.838, 0.6144], ["Ba", 0.0512, 0.5763, 0.5884], ["O", 0.4446, 0.4639, 0.8485], ["O", 0.1321, 0.3569, 0.826], ["Mg", 0.0948, 0.7845, 0.647], ["Ba", 0.304, 0.9116, 0.878], ["O", 0.8567, 0.3367, 0.5534], ["Ba", 0.3531, 0.9239, 0.594], ["Mg", 0.5762, 0.1555, 0.9022], ["O", 0.2326, 0.7513, 0.9215], ["Ba", 0.5226, 0.6974, 0.8798], ["Ba", 0.5693, 0.6574, 0.6691], ["O", 0.4808, 0.9678, 0.9637], ["Mg", 0.7089, 0.2517, 0.7092], ["O", 0.894, 0.4152, 0.8033], ["Ba", 0.5206, 0.352, 0.934], ["Mg", 0.1556, 0.4731, 0.9481], ["Ba", 0.9116, 0.0027, 0.8542], ["O", 0.3406, 0.1552, 0.5661], ["Mg", 0.6765, 0.1702, 0.8528], ["O", 0.2053, 0.4613, 0.6327], ["Ba", 0.5619, 0.902, 0.7988], ["O", 0.7669, 0.145, 0.7324], ["Ba", 0.3538, 0.0895, 0.8053], ["O", 0.5485, 0.7851, 0.9263], ["O", 0.5073, 0.8642, 0.747], ["O", 0.302, 0.6712, 0.5677], ["Mg", 0.3363, 0.0089, 0.9504], ["O", 0.8461, 0.6571, 0.566], ["Mg", 0.9367, 0.3036, 0.8283], ["Mg", 0.0444, 0.0101, 0.6314], ["Ba", 0.9946, 0.4111, 0.666], ["O", 0.3352, 0.8512, 0.8155], ["O", 0.7394, 0.2589, 0.6734], ["O", 0.8988, 0.2411, 0.6193], ["O", 0.1782, 0.1852, 0.6157], ["O", 0.9338, 0.5783, 0.9162], ["O", 0.4075, 0.3285, 0.6593], ["Mg", 0.9961, 0.84, 0.5783], ["O", 0.1509, 0.3247, 0.5705], ["O", 0.7545, 0.2308, 0.9198], ["O", 0.7065, 0.3544, 0.9643], ["O", 0.2044, 0.6306, 0.8693], ["Mg", 0.971, 0.0235, 0.6811], ["Mg", 0.0908, 0.3036, 0.6107], ["Ba", 0.7494, 0.0094, 0.9371], ["O", 0.1734, 0.5001, 0.7337], ["Mg", 0.3966, 0.8017, 0.9413], ["O", 0.3873, 0.4782, 0.9137], ["Mg", 0.2948, 0.334, 0.8242], ["O", 0.387, 0.0763, 0.9165], ["Ba", 0.3989, 0.5711, 0.5972], ["O", 0.1071, 0.2345, 0.6847], ["O", 0.1715, 0.0011, 0.6567], ["O", 0.3286, 0.6356, 0.9634], ["O", 0.3999, 0.356, 0.7928], ["O", 0.3339, 0.1682, 0.9653], ["O", 0.4808, 0.7995, 0.6556], ["O", 0.874, 0.3184, 0.8631], ["Ba", 0.3153, 0.1573, 0.6985], ["Ba", 0.6475, 0.572, 0.8167], ["O", 0.8875, 0.8863, 0.7075], ["O", 0.9469, 0.1079, 0.8966], ["Ba", 0.3704, 0.528, 0.7661], ["O", 0.4898, 0.1696, 0.6214], ["O", 0.8763, 0.647, 0.6572], ["O", 0.8643, 0.9425, 0.6491], ["O", 0.6517, 0.6301, 0.6185], ["Ba", 0.9348, 0.3719, 0.7547], ["Mg", 0.9027, 0.2611, 0.8967], ["Mg", 0.1852, 0.1683, 0.5785], ["O", 0.5855, 0.2587, 0.832], ["Mg", 0.8557, 0.4052, 0.9393], ["O", 0.5859, 0.3217, 0.8857], ["O", 0.7611, 0.1243, 0.8224], ["O", 0.5118, 0.1576, 0.7211], ["Mg", 0.0688, 0.6972, 0.9431], ["O", 0.146, 0.3181, 0.9654], ["Mg", 0.6867, 0.6558, 0.5813], ["Ba", 0.938, 0.682, 0.7028], ["O", 0.0054, 0.0106, 0.5665], ["Mg", 0.2258, 0.3967, 0.7103], ["Mg", 0.2553, 0.3685, 0.6596], ["Mg", 0.4642, 0.6032, 0.9424], ["O", 0.5477, 0.5397, 0.9662], ["Ba", 0.5889, 0.2934, 0.5806], ["O", 0.581, 0.1564, 0.7772], ["Ba", 0.1302, 0.1405, 0.9354], ["Mg", 0.4677, 0.2955, 0.8566], ["Mg", 0.2787, 0.6673, 0.6515], ["O", 0.0166, 0.5194, 0.9636], ["O", 0.0658, 0.4079, 0.9153], ["O", 0.6208, 0.7058, 0.7817], ["Mg", 0.1117, 0.5882, 0.9014], ["O", 0.3094, 0.534, 0.6819], ["Ba", 0.2104, 0.3714, 0.8784], ["O", 0.5716, 0.0517, 0.5646], ["O", 0.7509, 0.7509, 0.8547], ["Mg", 0.3251, 0.1646, 0.6362], ["O", 0.1943, 0.7211, 0.624], ["O", 0.5267, 0.4884, 0.5667], ["Ba", 0.683, 0.0518, 0.6475], ["O", 0.1456, 0.8186, 0.5655], ["O", 0.9347, 0.9862, 0.9651], ["O", 0.5622, 0.0221, 0.876], ["O", 0.1583, 0.8563, 0.965], ["O", 0.3691, 0.3726, 0.7275], ["O", 0.1489, 0.6961, 0.6766], ["Ba", 0.6548, 0.3966, 0.6473], ["Ba", 0.8065, 0.5201, 0.8748], ["Ba", 0.5655, 0.3643, 0.7513], ["O", 0.2704, 0.1672, 0.845], ["Ba", 0.155, 0.6112, 0.8245], ["O", 0.7993, 0.4427, 0.7246], ["Mg", 0.571, 0.0632, 0.7451], ["Ba", 0.7613, 0.9133, 0.744], ["Mg", 0.83, 0.7546, 0.6339], ["Ba", 0.326, 0.7342, 0.711], ["Ba", 0.8034, 0.0657, 0.5817]]}, "structure_after_r2scan": {"lattice_angstrom": [[9.567, 5.524, 0.0], [-9.567, 5.524, 0.0], [0.0, 0.0, 52.847]], "sites_fractional": [["Ga", 0.9844, 0.4855, 0.5272], ["Ga", 0.1632, 0.8302, 0.5316], ["Ga", 0.9994, 0.0045, 0.5312], ["Ga", 0.1677, 0.3366, 0.5344], ["Ga", 0.3273, 0.6662, 0.5338], ["Ga", 0.3351, 0.1609, 0.5317], ["Ga", 0.502, 0.4969, 0.5329], ["Ga", 0.6596, 0.8264, 0.5335], ["Ga", 0.5054, 0.0018, 0.5322], ["Ga", 0.6846, 0.3346, 0.5266], ["Ga", 0.8339, 0.6685, 0.5307], ["Ga", 0.833, 0.1852, 0.5261], ["N", 0.1572, 0.6589, 0.5195], ["N", 0.3339, 0.9945, 0.5194], ["N", 0.1704, 0.1711, 0.52], ["N", 0.3345, 0.4999, 0.521], ["N", 0.4966, 0.8303, 0.5201], ["N", 0.5073, 0.3305, 0.5201], ["N", 0.6659, 0.6661, 0.5192], ["N", 0.8287, 0.006, 0.521], ["N", 0.6609, 0.1617, 0.5152], ["N", 0.8344, 0.5089, 0.5159], ["N", 0.9988, 0.8377, 0.5188], ["N", 0.0101, 0.3348, 0.5168], ["Ga", 0.1667, 0.6666, 0.4823], ["Ga", 0.3339, 0.9993, 0.4825], ["Ga", 0.1673, 0.1681, 0.4828], ["Ga", 0.3332, 0.5002, 0.4834], ["Ga", 0.4995, 0.8327, 0.483], ["Ga", 0.5001, 0.3332, 0.4824], ["Ga", 0.6662, 0.6665, 0.4824], ["Ga", 0.8319, 0.9991, 0.4826], ["Ga", 0.6644, 0.1648, 0.4796], ["Ga", 0.8336, 0.5023, 0.4799], ["Ga", 0.0001, 0.8338, 0.4821], ["Ga", 0.0033, 0.3339, 0.4804], ["N", 0.0, 0.5, 0.4697], ["N", 0.1667, 0.8333, 0.4697], ["N", 0.0, 0.0, 0.4697], ["N", 0.1667, 0.3333, 0.4697], ["N", 0.3333, 0.6667, 0.4697], ["N", 0.3333, 0.1667, 0.4697], ["N", 0.5, 0.5, 0.4697], ["N", 0.6667, 0.8333, 0.4697], ["N", 0.5, 0.0, 0.4697], ["N", 0.6667, 0.3333, 0.4697], ["N", 0.8333, 0.6667, 0.4697], ["N", 0.8333, 0.1667, 0.4697], ["Ga", 0.0, 0.5, 0.4326], ["Ga", 0.1667, 0.8333, 0.4326], ["Ga", 0.0, 0.0, 0.4326], ["Ga", 0.1667, 0.3333, 0.4326], ["Ga", 0.3333, 0.6667, 0.4326], ["Ga", 0.3333, 0.1667, 0.4326], ["Ga", 0.5, 0.5, 0.4326], ["Ga", 0.6667, 0.8333, 0.4326], ["Ga", 0.5, 0.0, 0.4326], ["Ga", 0.6667, 0.3333, 0.4326], ["Ga", 0.8333, 0.6667, 0.4326], ["Ga", 0.8333, 0.1667, 0.4326], ["N", 0.1667, 0.6667, 0.4205], ["N", 0.3333, 1.0, 0.4205], ["N", 0.1667, 0.1667, 0.4205], ["N", 0.3333, 0.5, 0.4205], ["N", 0.5, 0.8333, 0.4205], ["N", 0.5, 0.3333, 0.4205], ["N", 0.6667, 0.6667, 0.4205], ["N", 0.8333, 1.0, 0.4205], ["N", 0.6667, 0.1667, 0.4205], ["N", 0.8333, 0.5, 0.4205], ["N", 0.0, 0.8333, 0.4205], ["N", 1.0, 0.3333, 0.4205], ["Ga", 0.1667, 0.6667, 0.3835], ["Ga", 0.3333, 1.0, 0.3835], ["Ga", 0.1667, 0.1667, 0.3835], ["Ga", 0.3333, 0.5, 0.3835], ["Ga", 0.5, 0.8333, 0.3835], ["Ga", 0.5, 0.3333, 0.3835], ["Ga", 0.6667, 0.6667, 0.3835], ["Ga", 0.8333, 1.0, 0.3835], ["Ga", 0.6667, 0.1667, 0.3835], ["Ga", 0.8333, 0.5, 0.3835], ["Ga", 0.0, 0.8333, 0.3835], ["Ga", 1.0, 0.3333, 0.3835], ["N", 0.0, 0.5, 0.3714], ["N", 0.1667, 0.8333, 0.3714], ["N", 0.0, 0.0, 0.3714], ["N", 0.1667, 0.3333, 0.3714], ["N", 0.3333, 0.6667, 0.3714], ["N", 0.3333, 0.1667, 0.3714], ["N", 0.5, 0.5, 0.3714], ["N", 0.6667, 0.8333, 0.3714], ["N", 0.5, 0.0, 0.3714], ["N", 0.6667, 0.3333, 0.3714], ["N", 0.8333, 0.6667, 0.3714], ["N", 0.8333, 0.1667, 0.3714], ["Ga", 0.0, 0.5, 0.3343], ["Ga", 0.1667, 0.8333, 0.3343], ["Ga", 0.0, 0.0, 0.3343], ["Ga", 0.1667, 0.3333, 0.3343], ["Ga", 0.3333, 0.6667, 0.3343], ["Ga", 0.3333, 0.1667, 0.3343], ["Ga", 0.5, 0.5, 0.3343], ["Ga", 0.6667, 0.8333, 0.3343], ["Ga", 0.5, 0.0, 0.3343], ["Ga", 0.6667, 0.3333, 0.3343], ["Ga", 0.8333, 0.6667, 0.3343], ["Ga", 0.8333, 0.1667, 0.3343], ["N", 0.1667, 0.6667, 0.3222], ["N", 0.3333, 1.0, 0.3222], ["N", 0.1667, 0.1667, 0.3222], ["N", 0.3333, 0.5, 0.3222], ["N", 0.5, 0.8333, 0.3222], ["N", 0.5, 0.3333, 0.3222], ["N", 0.6667, 0.6667, 0.3222], ["N", 0.8333, 1.0, 0.3222], ["N", 0.6667, 0.1667, 0.3222], ["N", 0.8333, 0.5, 0.3222], ["N", 0.0, 0.8333, 0.3222], ["N", 1.0, 0.3333, 0.3222], ["H", 0.3333, 1.0, 0.3029], ["H", 0.1667, 0.1667, 0.3029], ["H", 0.3333, 0.5, 0.3029], ["H", 0.5, 0.8333, 0.3029], ["H", 0.6667, 0.6667, 0.3029], ["H", 0.6667, 0.1667, 0.3029], ["H", 0.8333, 0.5, 0.3029], ["H", 0.0, 0.8333, 0.3029], ["H", 1.0, 0.3333, 0.3029], ["Ga", 0.0024, 0.5048, 0.9982], ["Ga", 0.1679, 0.8372, 0.9988], ["Ga", 0.9969, 0.9999, 0.9969], ["Ga", 0.167, 0.3292, 0.999], ["Ga", 0.3312, 0.6585, 0.998], ["Ga", 0.3342, 0.1682, 0.999], ["Ga", 0.5018, 0.4994, 0.9985], ["Ga", 0.6667, 0.8326, 0.0063], ["Ga", 0.4956, 0.9949, 0.9978], ["Ga", 0.6691, 0.3362, 0.9972], ["Ga", 0.8339, 0.6669, 0.0058], ["Ga", 0.8338, 0.1707, 0.0064], ["N", 0.17, 0.6693, 0.0113], ["N", 0.3351, 0.0007, 0.012], ["N", 0.163, 0.1617, 0.0117], ["N", 0.3341, 0.4964, 0.012], ["N", 0.4973, 0.8287, 0.0116], ["N", 0.504, 0.3349, 0.0116], ["N", 0.6683, 0.6678, 0.0136], ["N", 0.8322, 0.0018, 0.0131], ["N", 0.6624, 0.164, 0.0113], ["N", 0.8361, 0.5013, 0.0123], ["N", 0.9994, 0.8361, 0.0119], ["N", 0.001, 0.3375, 0.0121], ["Ga", 0.1675, 0.6676, 0.0481], ["Ga", 0.3333, 0.0006, 0.0484], ["Ga", 0.1668, 0.1663, 0.0483], ["Ga", 0.3335, 0.4995, 0.0484], ["Ga", 0.4968, 0.8326, 0.0491], ["Ga", 0.5001, 0.3332, 0.0482], ["Ga", 0.6653, 0.6647, 0.0506], ["Ga", 0.8353, 0.0005, 0.0504], ["Ga", 0.6633, 0.1662, 0.0489], ["Ga", 0.8338, 0.4982, 0.0492], ["Ga", 0.0022, 0.8357, 0.0491], ["Ga", 0.0029, 0.3364, 0.0494], ["N", 0.0, 0.5, 0.0613], ["N", 0.1667, 0.8333, 0.0613], ["N", 0.0, 0.0, 0.0613], ["N", 0.1667, 0.3333, 0.0613], ["N", 0.3333, 0.6667, 0.0613], ["N", 0.3333, 0.1667, 0.0613], ["N", 0.5, 0.5, 0.0613], ["N", 0.6667, 0.8333, 0.0613], ["N", 0.5, 0.0, 0.0613], ["N", 0.6667, 0.3333, 0.0613], ["N", 0.8333, 0.6667, 0.0613], ["N", 0.8333, 0.1667, 0.0613], ["Ga", 0.0, 0.5, 0.0983], ["Ga", 0.1667, 0.8333, 0.0983], ["Ga", 0.0, 0.0, 0.0983], ["Ga", 0.1667, 0.3333, 0.0983], ["Ga", 0.3333, 0.6667, 0.0983], ["Ga", 0.3333, 0.1667, 0.0983], ["Ga", 0.5, 0.5, 0.0983], ["Ga", 0.6667, 0.8333, 0.0983], ["Ga", 0.5, 0.0, 0.0983], ["Ga", 0.6667, 0.3333, 0.0983], ["Ga", 0.8333, 0.6667, 0.0983], ["Ga", 0.8333, 0.1667, 0.0983], ["N", 0.1667, 0.6667, 0.1104], ["N", 0.3333, 1.0, 0.1104], ["N", 0.1667, 0.1667, 0.1104], ["N", 0.3333, 0.5, 0.1104], ["N", 0.5, 0.8333, 0.1104], ["N", 0.5, 0.3333, 0.1104], ["N", 0.6667, 0.6667, 0.1104], ["N", 0.8333, 1.0, 0.1104], ["N", 0.6667, 0.1667, 0.1104], ["N", 0.8333, 0.5, 0.1104], ["N", 0.0, 0.8333, 0.1104], ["N", 1.0, 0.3333, 0.1104], ["Ga", 0.1667, 0.6667, 0.1474], ["Ga", 0.3333, 1.0, 0.1474], ["Ga", 0.1667, 0.1667, 0.1474], ["Ga", 0.3333, 0.5, 0.1474], ["Ga", 0.5, 0.8333, 0.1474], ["Ga", 0.5, 0.3333, 0.1474], ["Ga", 0.6667, 0.6667, 0.1474], ["Ga", 0.8333, 1.0, 0.1474], ["Ga", 0.6667, 0.1667, 0.1474], ["Ga", 0.8333, 0.5, 0.1474], ["Ga", 0.0, 0.8333, 0.1474], ["Ga", 1.0, 0.3333, 0.1474], ["N", 0.0, 0.5, 0.1595], ["N", 0.1667, 0.8333, 0.1595], ["N", 0.0, 0.0, 0.1595], ["N", 0.1667, 0.3333, 0.1595], ["N", 0.3333, 0.6667, 0.1595], ["N", 0.3333, 0.1667, 0.1595], ["N", 0.5, 0.5, 0.1595], ["N", 0.6667, 0.8333, 0.1595], ["N", 0.5, 0.0, 0.1595], ["N", 0.6667, 0.3333, 0.1595], ["N", 0.8333, 0.6667, 0.1595], ["N", 0.8333, 0.1667, 0.1595], ["Ga", 0.0, 0.5, 0.1966], ["Ga", 0.1667, 0.8333, 0.1966], ["Ga", 0.0, 0.0, 0.1966], ["Ga", 0.1667, 0.3333, 0.1966], ["Ga", 0.3333, 0.6667, 0.1966], ["Ga", 0.3333, 0.1667, 0.1966], ["Ga", 0.5, 0.5, 0.1966], ["Ga", 0.6667, 0.8333, 0.1966], ["Ga", 0.5, 0.0, 0.1966], ["Ga", 0.6667, 0.3333, 0.1966], ["Ga", 0.8333, 0.6667, 0.1966], ["Ga", 0.8333, 0.1667, 0.1966], ["N", 0.1667, 0.6667, 0.2087], ["N", 0.3333, 1.0, 0.2087], ["N", 0.1667, 0.1667, 0.2087], ["N", 0.3333, 0.5, 0.2087], ["N", 0.5, 0.8333, 0.2087], ["N", 0.5, 0.3333, 0.2087], ["N", 0.6667, 0.6667, 0.2087], ["N", 0.8333, 1.0, 0.2087], ["N", 0.6667, 0.1667, 0.2087], ["N", 0.8333, 0.5, 0.2087], ["N", 0.0, 0.8333, 0.2087], ["N", 1.0, 0.3333, 0.2087], ["H", 0.3333, 1.0, 0.228], ["H", 0.1667, 0.1667, 0.228], ["H", 0.3333, 0.5, 0.228], ["H", 0.5, 0.8333, 0.228], ["H", 0.6667, 0.6667, 0.228], ["H", 0.6667, 0.1667, 0.228], ["H", 0.8333, 0.5, 0.228], ["H", 0.0, 0.8333, 0.228], ["H", 1.0, 0.3333, 0.228], ["O", 0.6638, 0.8094, 0.5681], ["Mg", 0.6963, 0.25, 0.8052], ["O", 0.99, 0.8364, 0.6145], ["Ba", 0.0444, 0.5707, 0.5876], ["O", 0.4518, 0.4692, 0.8488], ["O", 0.1379, 0.3708, 0.8242], ["Mg", 0.0772, 0.7792, 0.6472], ["Ba", 0.3135, 0.9008, 0.8766], ["O", 0.8319, 0.3365, 0.5517], ["Ba", 0.348, 0.9192, 0.5955], ["Mg", 0.5784, 0.1519, 0.9018], ["O", 0.231, 0.7441, 0.922], ["Ba", 0.5495, 0.6968, 0.8801], ["Ba", 0.5618, 0.6657, 0.6671], ["O", 0.4791, 0.965, 0.9638], ["Mg", 0.6956, 0.2439, 0.7091], ["O", 0.8845, 0.4143, 0.8036], ["Ba", 0.5267, 0.3514, 0.9333], ["Mg", 0.1576, 0.4764, 0.948], ["Ba", 0.9352, 0.0061, 0.8548], ["O", 0.3329, 0.1543, 0.5663], ["Mg", 0.6792, 0.1596, 0.8524], ["O", 0.1979, 0.4623, 0.6328], ["Ba", 0.5553, 0.8988, 0.7995], ["O", 0.7548, 0.1402, 0.733], ["Ba", 0.3492, 0.0892, 0.8068], ["O", 0.5504, 0.7822, 0.9262], ["O", 0.4939, 0.8577, 0.7478], ["O", 0.2987, 0.6698, 0.5675], ["Mg", 0.336, 0.0075, 0.9498], ["O", 0.8428, 0.6554, 0.5657], ["Mg", 0.937, 0.3009, 0.8272], ["Mg", 0.0281, 0.0085, 0.6303], ["Ba", 0.9845, 0.4072, 0.6671], ["O", 0.3329, 0.8584, 0.8194], ["O", 0.7286, 0.2502, 0.6733], ["O", 0.8919, 0.2434, 0.6178], ["O", 0.1672, 0.1824, 0.6152], ["O", 0.9297, 0.5764, 0.9166], ["O", 0.3958, 0.3284, 0.6602], ["Mg", 0.9925, 0.8382, 0.5784], ["O", 0.1376, 0.3213, 0.5699], ["O", 0.7559, 0.2273, 0.9198], ["O", 0.7103, 0.3518, 0.9646], ["O", 0.1842, 0.6228, 0.8687], ["Mg", 0.977, 0.0248, 0.6795], ["Mg", 0.0863, 0.3062, 0.6105], ["Ba", 0.7528, 0.007, 0.9366], ["O", 0.1629, 0.5015, 0.734], ["Mg", 0.3987, 0.8002, 0.941], ["O", 0.39, 0.4739, 0.9138], ["Mg", 0.2988, 0.3427, 0.8241], ["O", 0.3886, 0.0727, 0.9159], ["Ba", 0.4039, 0.5905, 0.5995], ["O", 0.1004, 0.2441, 0.6844], ["O", 0.1447, 0.0044, 0.6584], ["O", 0.3321, 0.6356, 0.9636], ["O", 0.4069, 0.3642, 0.7932], ["O", 0.3376, 0.1686, 0.9651], ["O", 0.4698, 0.7863, 0.6442], ["O", 0.8766, 0.307, 0.8626], ["Ba", 0.2996, 0.1554, 0.7001], ["Ba", 0.6517, 0.5729, 0.8158], ["O", 0.8978, 0.8963, 0.7078], ["O", 0.9525, 0.1058, 0.897], ["Ba", 0.3687, 0.5328, 0.7664], ["O", 0.472, 0.1622, 0.6232], ["O", 0.8623, 0.6462, 0.6581], ["O", 0.8487, 0.9394, 0.6485], ["O", 0.6455, 0.6202, 0.618], ["Ba", 0.9238, 0.3697, 0.7549], ["Mg", 0.9036, 0.2552, 0.8966], ["Mg", 0.1778, 0.1687, 0.5783], ["O", 0.5785, 0.246, 0.8334], ["Mg", 0.8583, 0.4027, 0.9391], ["O", 0.588, 0.3209, 0.8861], ["O", 0.7605, 0.121, 0.8209], ["O", 0.497, 0.1479, 0.7211], ["Mg", 0.0671, 0.6967, 0.9432], ["O", 0.1459, 0.3206, 0.9655], ["Mg", 0.6827, 0.653, 0.5811], ["Ba", 0.9278, 0.6823, 0.7032], ["O", 0.0005, 0.0084, 0.5663], ["Mg", 0.2206, 0.4028, 0.7105], ["Mg", 0.2501, 0.3763, 0.6603], ["Mg", 0.4654, 0.6001, 0.9424], ["O", 0.5535, 0.5419, 0.9664], ["Ba", 0.5733, 0.292, 0.5828], ["O", 0.5695, 0.1514, 0.7778], ["Ba", 0.1366, 0.1485, 0.9344], ["Mg", 0.4658, 0.2943, 0.8575], ["Mg", 0.266, 0.6655, 0.6502], ["O", 0.0181, 0.5209, 0.9638], ["O", 0.0631, 0.4064, 0.9157], ["O", 0.6224, 0.7108, 0.7817], ["Mg", 0.104, 0.5857, 0.9017], ["O", 0.309, 0.5464, 0.6822], ["Ba", 0.2135, 0.3866, 0.8775], ["O", 0.5627, 0.0514, 0.5651], ["O", 0.7751, 0.7463, 0.8556], ["Mg", 0.3085, 0.1634, 0.6376], ["O", 0.1725, 0.7143, 0.6234], ["O", 0.5179, 0.4892, 0.5672], ["Ba", 0.6742, 0.0516, 0.645], ["O", 0.1434, 0.8186, 0.5657], ["O", 0.9392, 0.9885, 0.9649], ["O", 0.5723, 0.0155, 0.8769], ["O", 0.1579, 0.8562, 0.965], ["O", 0.3583, 0.3718, 0.7281], ["O", 0.1406, 0.698, 0.6761], ["Ba", 0.6423, 0.3931, 0.6495], ["Ba", 0.8113, 0.5127, 0.8733], ["Ba", 0.5547, 0.3577, 0.7517], ["O", 0.2629, 0.1738, 0.8458], ["Ba", 0.1433, 0.6137, 0.8237], ["O", 0.7864, 0.4374, 0.7239], ["Mg", 0.5594, 0.0575, 0.7458], ["Ba", 0.7546, 0.912, 0.7433], ["Mg", 0.8191, 0.7512, 0.6338], ["Ba", 0.3054, 0.7346, 0.713], ["Ba", 0.7983, 0.0691, 0.5808]]}, "definitions": "The barrier for holes is the channel's valence edge less the insulator's, and that for electrons is the insulator's conduction edge less the channel's. By our own rule, the glass's valence edge passes over one filled level for every 20 anions, which in oxides usually puts it 0.2 to 0.7 eV under the highest, and with nitrogen can put it further. Its conduction edge passes over up to as many empty levels that are spread over fewer than ten atoms.", "run_times": ["r²SCAN and HSE06 on the channel's crystal (4 atoms): 11 s on 16 vCPUs (Intel Xeon).", "melt, quench and vibrations of the glass with PET-MAD, 6 runs (108 atoms): 1,715 to 1,792 s each on 4 vCPUs (AMD EPYC).", "r²SCAN relaxation of the glass in the DFT code, 6 runs (108 atoms): 270 to 748 s each on 16 vCPUs (AMD EPYC, Intel Xeon).", "levels of the glass in the DFT code, once with HSE06 and twice with dielectric-dependent PBE0, 6 runs (108 atoms): 452 to 704 s each on 16 vCPUs (AMD EPYC, Intel Xeon).", "melt and quench of the insulator on the channel with PET-MAD, 10 runs (289 atoms): 1,244 to 2,192 s each on 16 vCPUs (AMD EPYC).", "r²SCAN relaxation of the stack in the DFT code, 10 runs (379 atoms): 431 to 1,512 s each on 16 vCPUs (AMD EPYC, Intel Xeon)."]}